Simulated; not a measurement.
{"formula": "SrCdMn2F8", "space_group": "Cmmm", "property": "refractive index and optical absorption", "method": {"name": "r²SCAN+U by independent particles, moved to HSE06's gap, without excitons, local fields, phonons or spin–orbit coupling", "program": "dft", "known_error": "We have no test on magnets, and in our tests on 54 other crystals with direct gaps over 1.2 eV, it missed the refractive index measured below the gap by 3% on average."}, "notes": ["In a magnet one shift for all transitions is crude, and those within an ion's own shell, which colour many such crystals, are missing.", "The onsets share the error of HSE06's gap. We have no test on such salts of divalent manganese, and in our tests on ten ionic halides without moments, to which it gave 4 to 6 eV, HSE06 was 1.1 to 2.6 eV narrower than the measured band gap.", "The remaining notes are on the crystal's structure and ground state.", "In our tests on five chlorides and bromides, the gap in r²SCAN with a U was up to 1.5 eV too narrow. We have tested no fluoride, whose gap may be several eV too narrow.", "r²SCAN+U can choose the wrong magnetic order, or give one to a crystal that really has none."], "structure": {"cell": {"a": 7.18, "b": 7.278, "c": 6.954}, "sites": [["Sr", "2a", 0, 0, 0], ["Cd", "2d", 0, 0, 0.5], ["Mn", "4l", 0, 0.5, 0.257], ["F", "4i", 0, 0.3263, 0], ["F", "4j", 0, 0.3113, 0.5], ["F", "8o", 0.2107, 0, 0.2657]], "relaxed_in": "r²SCAN+U (U = 1.7 eV on Mn)", "starting_structure": "a calculated one from the Alexandria database"}, "values": {"refractive_index_at_long_wavelengths": 1.48, "electronic_permittivity": 2.2, "refractive_index_at_589_nm": 1.49, "refractive_index_at_589_nm_by_polarisation": {"along a": 1.49, "along b": 1.48, "along c": 1.51}, "birefringence_at_long_wavelengths": 0.024, "birefringence_at_589_nm": 0.024, "abbe_number": 65, "onset_of_direct_absorption_at_1_per_μm_eV": 5.06, "onset_above_band_gap_eV": 0.95, "onset_of_direct_absorption_at_10_per_μm_eV": 7.66, "direct_absorption_at_589_nm_per_μm": 0, "efficiency_of_an_ideal_solar_cell_0.5_μm_thick_by_direct_absorption_percent": 0.0}, "ground_state": {"method": "r²SCAN+U", "program": "dft", "energy_above_hull_meV_per_atom": 65, "magnetic_order": "antiferromagnetic"}, "notes_on_the_results": {"notes": ["Every transition is moved up by 1.14 eV, which makes the least direct gap 4.39 eV, as in HSE06. The band gap in HSE06 is 4.11 eV, and without phonons nothing is absorbed between the two.", "The transition across r²SCAN+U's least direct gap is forbidden or nearly so: its Kane energy 2|p|²/m is under 0.01 eV. The first transition at that point whose mean Kane energy is 1 eV or more lies 2.88 eV higher.", "Direct absorption that is under 1 per μm, but can still matter in a thick piece, begins at the least direct gap of 4.39 eV.", "Some polarisation reaches 1 per μm at 4.82 eV, and at 5.27 eV all of them do, a spread of 0.44 eV. By axis, it is first reached at 4.82 eV along a, 5.22 eV along b and 5.27 eV along c.", "Up to 11 eV, the mean ε₂, smoothed by 0.1 eV, has peaks of 0.27 at 6.0 eV and 1.8 at 10.5 eV."]}, "run_times": {"this_property": ["HSE06 single point with band energies (24 atoms, 3×3×3 k-mesh, bands at 5 k-points, spin-polarised): 2.1 min on 16 vCPUs (Intel Xeon).", "r²SCAN+U single point with independent-particle optics (24 atoms, 128 k-points, 222 bands, k·p interpolation between the k-points, spin-polarised): 3.0 min on 16 vCPUs (Intel Xeon).", "r²SCAN+U single point with independent-particle optics (24 atoms, 128 k-points, 1 k-point for the optics, 69 empty bands, spin-polarised): 56 s on 16 vCPUs (Intel Xeon).", "Together these used 96 vCPU-minutes."]}}